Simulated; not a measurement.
{"formula": "Sr2Cu2CoO2S2", "space_group": "I4/mmm", "property": "electric field gradients and quadrupole couplings", "method": {"name": "r²SCAN", "program": "dft", "known_error": "In our tests on 74 crystals, none a known magnet or with a U, 83 quadrupole couplings lay typically 10% from the measured ones, but small ones can be far off, and in four salts with nearly degenerate d orbitals Fe's Mössbauer splittings were mostly 1.6 to 3 times too large."}, "notes": ["The gradients are for atoms at rest. Vzz is the tensor's principal value of largest size. A coupling is the size of eQVzz/h, for the isotope's tabulated quadrupole moment Q (Stone, IAEA, INDC(NDS)-0833, 2021).", "The gradients are those of the magnetic state, whose order, uneven filling of the orbitals or slight distortion can give a site a gradient or an asymmetry that the structure's symmetry forbids. Where it makes a site's atoms differ, the largest is given. An NQR line leaves out the hyperfine field of that order, which would split it.", "The remaining notes are on the crystal's structure and ground state.", "r²SCAN can choose the wrong magnetic order, or give one to a crystal that really has none.", "r²SCAN puts the magnetic metals Cr, Fe and Co too low in energy beside many of their compounds, so this crystal's energy above the hull may be too high."], "caution": "Some of these results are doubtful; see the notes after them.", "structure": {"cell": {"a": 3.94, "c": 18.192}, "sites": [["Sr", "4e", 0, 0, 0.4076], ["Cu", "4d", 0, 0.5, 0.25], ["Co", "2a", 0, 0, 0], ["O", "4c", 0, 0.5, 0], ["S", "4e", 0, 0, 0.174]], "relaxed_in": "r²SCAN", "starting_structure": "a measured one from the Crystallography Open Database"}, "values": {"sites": {"Sr": {"Vzz_1e21_V_per_m2": 0.85, "asymmetry": 0.72, "isotope": "87Sr", "quadrupole_coupling_size_MHz": 6.28, "highest_NQR_line_MHz": 1.0}, "Cu": {"Vzz_1e21_V_per_m2": 0.41, "asymmetry": 0.02, "Vzz_axis": "along c", "isotope": "63Cu", "quadrupole_coupling_size_MHz": 2.2, "highest_NQR_line_MHz": 1.1}, "Co": {"Vzz_1e21_V_per_m2": 2.81, "asymmetry": 0.59, "isotope": "59Co", "quadrupole_coupling_size_MHz": 28.5, "highest_NQR_line_MHz": 5.89}, "O": {"Vzz_1e21_V_per_m2": 5.45, "asymmetry": 0.77, "isotope": "17O", "quadrupole_coupling_size_MHz": 3.38, "highest_NQR_line_MHz": 0.928}, "S": {"Vzz_1e21_V_per_m2": 0.9, "asymmetry": 0.96, "isotope": "33S", "quadrupole_coupling_size_MHz": 1.5, "highest_NQR_line_MHz": 0.859}}}, "ground_state": {"method": "r²SCAN", "program": "dft", "energy_above_hull_meV_per_atom": 65, "magnetic_order": "antiferromagnetic"}, "notes_on_the_results": {"notes": ["By Löwdin's projections, Cu's d orbitals hold 9.83 electrons, and dxy + dx²−y² − (dxz + dyz)/2 − dz² is 0.00, with z along the axis of Vzz. These counts move charge from anions to cations, so they compare only between sites with like neighbours, and to about 0.03 electron. A positive imbalance makes Vzz more positive, but uneven p orbitals, which aren't counted, often outweigh it.", "Where the asymmetry is near 1, Vzz's sign and axis say little.", "The remaining notes are on the crystal's structure and ground state.", "A distortion to a lower symmetry strains the crystal by up to 0.9%, which is averaged out in the structure that is given.", "Without a U, the gap in r²SCAN of a compound with moments on an open d shell can be several times too narrow."]}, "run_times": {"this_property": ["r²SCAN single point with electric field gradients (18 atoms, 189 k-points, spin-polarised): 34 s on 16 vCPUs (AMD EPYC).", "r²SCAN single point (18 atoms, 189 k-points, spin-polarised): 37 s on 16 vCPUs (AMD EPYC).", "Together these used 19 vCPU-minutes."]}}